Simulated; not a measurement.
{"formula": "Ca2RhCu2", "space_group": "Immm", "property": "Bader charges", "method": {"name": "r²SCAN, with Bader's analysis of the density", "program": "our DFT code", "known_error": "In our tests on over 100 crystals, our DFT code's and VASP's mean charges of an element differed by 0.01 e in the median, and by about 0.3 e at most, in perchlorates, where our DFT code's match a calculation with all the electrons."}, "notes": ["A Bader charge is not an oxidation state: in a salt it's usually smaller, and in an alloy it also counts how the atoms share the space.", "Our own script averages the atoms' charges, and gives any maximum of the density on a bond between two like atoms of a non-metal or metalloid to those atoms.", "Electrons between the atoms, as in an electride, count as an atom's unless the density has a maximum there."], "structure": {"cell": {"a": 4.458, "b": 4.957, "c": 8.818}, "sites": [["Ca", "4i", 0, 0, 0.3083], ["Rh", "2b", 0, 0.5, 0.5], ["Cu", "4g", 0, 0.251, 0]], "relaxed_in": "r²SCAN", "starting_structure": "a calculated one from the Alexandria database"}, "values": {"mean_charges_e": {"Ca": 1.32, "Rh": -1.39, "Cu": -0.62}, "mean_basin_volumes_Å3": {"Ca": 14.4, "Rh": 28.9, "Cu": 19.9}}, "ground_state": {"method": "r²SCAN", "program": "our DFT code", "energy_above_hull_meV_per_atom": 30, "magnetic_order": "none"}, "run_times": {"this_property": ["Our DFT code, r²SCAN single point with Bader charges (5 atoms, 972 k-points): 22 s on 4 vCPUs (AMD EPYC)."]}}